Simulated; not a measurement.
{"formula": "PbSeO4", "space_group": "P2_1/c", "property": "electronic permittivity and Born charges", "method": {"name": "HSE06 perturbation theory, with the ions held, on the structure from r²SCAN", "program": "dft", "known_error": "In our tests of HSE06 on 19 crystals without moments, the electronic permittivity was typically 2% from the measured one, and at worst 35% too low."}, "notes": ["The indices and the reflectance, at normal incidence, hold well below the gap and above the vibrations, and the polarisability is by Clausius and Mossotti's relation. A single permittivity is a mean over directions, and the single index and the reflectance follow from the mean electronic permittivity. The principal indices are listed lowest first, and the birefringence is their spread.", "Tensors have x along a and y in the plane of a and b, and a Born tensor is that of the atom at its site's listed position, with a row for each direction of the field. An element's sites are numbered in the structure's order.", "The structure's stability wasn't tested in HSE06.", "The values leave out spin–orbit coupling.", "The remaining notes are on the crystal's structure and ground state.", "The gap in r²SCAN is typically 20 to 30% too narrow, by our tests.", "With spin–orbit coupling a gap in r²SCAN is usually too narrow, so it needn't be nearer the real one than the gap without."], "structure": {"cell": {"a": 6.972, "b": 7.429, "c": 8.79, "beta": 127.31}, "sites": [["Pb", "4e", 0.1887, 0.1474, 0.285], ["Se", "4e", 0.3147, 0.6639, 0.1957], ["O", "4e", 0.136, 0.6582, 0.6193], ["O", "4e", 0.1883, 0.5039, 0.2359], ["O", "4e", 0.3462, 0.609, 0.0285], ["O", "4e", 0.4063, 0.207, 0.1178]], "relaxed_in": "r²SCAN", "starting_structure": "a measured one from the Crystallography Open Database"}, "values": {"electronic_permittivity": 3.63, "refractive_index": 1.91, "principal_refractive_indices": [1.877, 1.9, 1.94], "birefringence": 0.063, "reflectance_below_the_gap": 0.097, "electronic_polarisability_Å3_per_formula_unit": 10.1, "electronic_permittivity_tensor": [[3.76, 0, -0.02], [0, 3.61, 0], [-0.02, 0, 3.52]], "born_charges_e": [{"site": "Pb", "mean": 3.55, "tensor": [[3.52, 0.35, -0.05], [0.07, 3.56, -0.03], [-0.12, -0.1, 3.57]]}, {"site": "Se", "mean": 3.63, "tensor": [[4.31, 0.01, -0.08], [-0.09, 3.4, 0.01], [0.05, -0.13, 3.19]]}, {"site": "O1", "mean": -1.85, "tensor": [[-1.53, -0.54, -0.15], [-0.53, -2.35, -0.15], [-0.07, -0.02, -1.66]]}, {"site": "O2", "mean": -1.71, "tensor": [[-2.18, -0.41, 0.11], [-0.48, -2.07, 0.16], [0.06, 0.25, -0.89]]}, {"site": "O3", "mean": -1.9, "tensor": [[-2.26, 0.32, 0.38], [0.34, -1.43, -0.67], [0.35, -0.53, -2.02]]}, {"site": "O4", "mean": -1.72, "tensor": [[-1.86, 0.04, -0.2], [0.08, -1.12, 0.58], [-0.27, 0.46, -2.19]]}]}, "measured": ["Measured: refractive index 1.98 (at 589 nm, greatest principal value).", "Measured: refractive index 1.96 (at 589 nm, least principal value)."], "ground_state": {"method": "r²SCAN", "program": "dft", "energy_above_hull_meV_per_atom": 0, "magnetic_order": "none"}, "run_times": {"this_property": ["HSE06 single point (24 atoms, 8 k-points): 33 s on 16 vCPUs (Intel Xeon).", "HSE06 DFPT permittivity and Born charges with their ground state (24 atoms, 8 k-points, further k-points of its own for the field's response): 3.6 min on 16 vCPUs (Intel Xeon).", "Together these used 66 vCPU-minutes."]}}